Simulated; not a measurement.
{"material": "amorphous SiO₂/largely crystalline HfO₂ with an oxide layer of 50% Ba and 50% La", "family": "dipole layers between amorphous silica and largely crystalline hafnia", "design": {"dopant": "Ba", "codopant": "La", "share": 50}, "added_cations_1e14_per_cm2": {"Ba": 3.63, "La": 3.63}, "method": "Learned potentials made this structure. NEP89 quenched the two films, and PET-MAD relaxed them, and then, with every mass set to 25 u, melted the middle of the stack at 5000 K, held it at 3200 K for 4.5 ps, cooled it to 1400 K in 9 ps and then to 100 K, and relaxed it. r²SCAN at 500 eV (PAW, Γ point, dipole correction) then relaxed it for up to 12 steps, towards 0.12 eV/Å. Atoms tagged 0 stayed where the potentials put them, and those tagged 2 moved as one body. The undoped stacks' and crystalline oxides' values were calculated beforehand in the DFT code, with the same PAW files. A threshold shift is the vacuum step of a blank, which is the same stack with a layer of HfO₂, less this stack's.", "check_against_measurements": "This method missed its check: for six elements, differences between mean shifts were 0.32 V off, where 0.25 was allowed and predicting no change gives 0.44. That supports a large change's direction, and not its size. The other quantities are unchecked. No measured shift was compared for Ba.", "limits": "There is no silicon channel, gate metal or fixed charge, and the layer was put at the interface by hand. The potentials have no explicit long-range electrostatics. PET-MAD's energies favour large dipoles more than r²SCAN's do, so it probably exaggerates differences between layers. The slab's free faces can set its gap. The melt's height is fixed by an assumed volume for each oxide, which the added thickness mostly repeats.", "note": "This is one small glass. Its step scatters from glass to glass by 0.6 to 1.2 V, depending on the layer, so only the mean of many is a prediction. A state's shares are as the DFT code divides it among the atoms, and another division would give other shares.", "zero_of_the_shifts": "The blank only adds HfO₂ to HfO₂, which should shift nothing, yet its vacuum step lies 0.26 ± 0.05 V from that of the stack with no layer, for an unknown cause. So the zero of these shifts is unsure by about that much, and those from the blank were mostly more negative than the measured ones.", "threshold_shift_of_all_cells_V": {"mean": -1.017, "standard_error": 0.071, "cells": 128, "mean_from_the_stack_with_no_layer": -0.752}, "r2SCAN": {"vacuum_step_hafnia_less_silica_eV": 1.798, "slab_gap_eV": 2.299, "highest_filled_state_shares": {"O": 0.94, "Si": 0.0, "Hf": 0.04, "Ba": 0.01, "La": 0.01}, "lowest_empty_state_shares": {"O": 0.71, "Si": 0.24, "Hf": 0.0, "Ba": 0.03, "La": 0.01}, "threshold_shift_V": -3.089, "largest_force_left_eV_per_angstrom": 0.091, "dopants": {"Ba": {"effective_coordination_number": 4.06, "oxygen_bond_angstrom": 2.598, "share_of_its_oxygens_on_Si": 0.43, "share_of_its_oxygens_on_Hf": 0.5}, "La": {"effective_coordination_number": 4.62, "oxygen_bond_angstrom": 2.343, "share_of_its_oxygens_on_Si": 0.16, "share_of_its_oxygens_on_Hf": 0.84}}, "Si_O_Si_bridges": 45, "oxygens_on_one_Si": 6, "O_O_bonds": 0}, "structure_from_the_learned_potentials": {"cell_angstrom": [10.5, 10.5, 30.0], "elements": "O Si O Si O O O Si Si Si Si O O O O O O O Si O O O O O O O O Si Si O O O Si Si Si Si O O O O O Si O Si Si O O Si O O O Si Si Si O O Si O O O O O O O O O O Si Si O O Si O O O Hf Hf O O O O Hf Hf O O Hf O O O Hf Hf O Hf O O O O O O Hf Hf Hf O Hf Hf O O O O O O O O O Hf Hf Hf O O O O Hf Hf O O O Hf O O Hf O Hf Hf O Hf O O O O Hf O O O O Ba O O Ba O O O La O O La La La Ba O O O Ba", "tags": "000111001000100001110011001000101100001100001110000111111100111110111110122111221122221221111121112222111211111111122221222222111121212122122222111111111111111111", "positions_angstrom": [[5.39, 8.342, 5.994], [2.246, 3.444, 6.078], [2.34, 6.485, 8.062], [2.475, 8.975, 11.605], [9.059, 5.084, 10.8], [5.521, 10.062, 12.873], [1.194, 2.421, 5.361], [0.856, 8.887, 6.577], [8.955, 4.003, 9.588], [4.861, 2.137, 6.693], [2.404, 6.354, 6.433], [0.125, 1.775, 7.686], [9.578, 9.286, 10.596], [1.341, 10.381, 6.139], [5.27, 7.155, 8.31], [6.27, 3.005, 6.705], [5.158, 4.375, 8.553], [3.317, 3.746, 10.245], [1.561, 1.354, 11.527], [5.998, 7.388, 13.113], [3.773, 2.955, 5.786], [7.704, 4.504, 8.588], [9.778, 7.034, 12.162], [3.763, 4.728, 12.703], [3.962, 6.274, 6.064], [1.108, 8.76, 8.174], [2.512, 8.167, 10.201], [6.443, 4.4, 7.558], [5.823, 9.786, 6.608], [7.312, 9.922, 6.019], [7.367, 0.255, 10.39], [1.628, 7.661, 5.838], [9.904, 0.458, 13.778], [7.568, 2.653, 13.779], [0.986, 2.712, 8.666], [5.941, 8.342, 9.166], [6.418, 5.698, 6.565], [5.719, 9.681, 8.237], [2.645, 0.119, 11.517], [1.051, 8.774, 12.31], [4.353, 1.982, 8.244], [0.433, 1.247, 6.182], [5.031, 0.62, 6.134], [8.786, 10.09, 6.572], [9.964, 8.663, 12.056], [5.375, 8.36, 10.684], [3.596, 8.376, 12.572], [1.553, 7.498, 9.076], [9.752, 8.802, 6.309], [9.444, 0.815, 5.72], [1.853, 4.984, 5.743], [2.667, 4.129, 11.746], [10.438, 5.915, 11.154], [5.239, 8.568, 12.365], [0.312, 0.961, 12.471], [2.286, 2.601, 12.305], [7.11, 1.793, 10.786], [5.701, 2.505, 10.34], [0.121, 3.906, 9.313], [8.699, 10.322, 8.187], [7.559, 8.262, 9.36], [6.422, 2.266, 14.849], [4.395, 0.88, 15.81], [0.36, 6.712, 9.808], [1.335, 1.778, 9.974], [2.088, 3.343, 7.677], [1.232, 5.028, 11.672], [8.34, 9.679, 9.622], [4.54, 3.125, 9.373], [8.391, 2.611, 10.19], [9.219, 9.55, 13.193], [5.295, 6.881, 6.708], [6.011, 9.29, 19.128], [7.758, 0.541, 24.635], [7.43, 9.291, 22.822], [4.617, 5.821, 20.42], [7.341, 0.546, 19.293], [0.834, 7.643, 20.931], [10.198, 0.546, 24.584], [4.901, 9.297, 22.626], [0.734, 9.42, 18.906], [5.564, 2.417, 16.89], [1.067, 4.041, 23.111], [2.507, 4.04, 24.637], [4.948, 7.545, 24.584], [8.903, 5.791, 24.211], [8.53, 5.792, 18.837], [7.758, 4.041, 24.639], [2.18, 2.291, 22.823], [9.967, 2.303, 20.508], [7.293, 7.474, 19.165], [0.696, 1.979, 18.861], [7.339, 4.08, 19.265], [6.07, 0.604, 20.937], [2.508, 0.54, 24.637], [4.453, 3.955, 16.335], [0.73, 5.999, 18.976], [8.516, 2.254, 18.99], [7.43, 2.292, 22.824], [3.652, 5.79, 24.212], [3.653, 9.289, 24.211], [6.317, 4.042, 23.112], [1.503, 7.769, 16.97], [9.945, 5.792, 20.469], [9.904, 9.278, 20.518], [2.18, 9.291, 22.822], [5.945, 2.398, 18.979], [6.046, 7.517, 20.935], [7.746, 4.223, 13.673], [0.766, 3.994, 20.913], [6.698, 0.578, 17.293], [6.087, 4.025, 20.968], [8.783, 7.557, 20.65], [3.353, 9.385, 18.791], [4.62, 2.323, 20.512], [1.066, 0.541, 23.111], [8.904, 2.291, 24.212], [10.198, 4.046, 24.581], [10.152, 2.298, 22.627], [8.602, 9.318, 18.79], [7.758, 7.541, 24.636], [1.067, 7.541, 23.109], [8.903, 9.291, 24.211], [2.507, 7.539, 24.635], [10.151, 9.3, 22.625], [10.151, 5.8, 22.626], [4.611, 9.265, 20.574], [6.887, 7.784, 17.128], [8.818, 0.5, 20.759], [2.058, 7.543, 19.092], [2.18, 5.79, 22.822], [2.124, 0.519, 19.383], [6.317, 7.541, 23.111], [0.846, 0.535, 21.004], [6.316, 0.54, 23.11], [0.005, 0.122, 15.216], [7.43, 5.79, 22.825], [10.198, 7.546, 24.582], [3.489, 7.575, 20.683], [3.652, 2.29, 24.213], [4.902, 2.297, 22.628], [4.948, 4.045, 24.584], [4.948, 0.542, 24.583], [4.901, 5.8, 22.627], [9.683, 2.579, 16.646], [3.601, 4.06, 20.504], [8.798, 4.06, 20.692], [2.521, 5.601, 15.445], [6.938, 2.028, 12.374], [3.396, 6.101, 18.642], [6.037, 5.757, 18.984], [5.209, 9.422, 16.985], [7.199, 3.671, 17.144], [8.904, 1.736, 14.014], [10.175, 8.852, 16.909], [4.554, 1.38, 13.727], [2.096, 4.018, 18.603], [6.315, 5.376, 11.816], [1.108, 4.083, 16.485], [3.509, 0.524, 20.867], [3.433, 1.94, 18.734], [6.495, 5.632, 15.858]]}, "structure_after_r2SCAN": {"cell_angstrom": [10.5, 10.5, 30.0], "elements": "O Si O Si O O O Si Si Si Si O O O O O O O Si O O O O O O O O Si Si O O O Si Si Si Si O O O O O Si O Si Si O O Si O O O Si Si Si O O Si O O O O O O O O O O Si Si O O Si O O O Hf Hf O O O O Hf Hf O O Hf O O O Hf Hf O Hf O O O O O O Hf Hf Hf O Hf Hf O O O O O O O O O Hf Hf Hf O O O O Hf Hf O O O Hf O O Hf O Hf Hf O Hf O O O O Hf O O O O Ba O O Ba O O O La O O La La La Ba O O O Ba", "tags": "000111001000100001110011001000101100001100001110000111111100111110111110122111221122221221111121112222111211111111122221222222111121212122122222111111111111111111", "positions_angstrom": [[5.39, 8.342, 5.994], [2.246, 3.444, 6.078], [2.34, 6.485, 8.062], [2.537, 8.959, 11.571], [9.072, 5.074, 10.765], [5.502, 10.173, 12.798], [1.194, 2.421, 5.361], [0.856, 8.887, 6.577], [8.966, 3.991, 9.562], [4.861, 2.137, 6.693], [2.404, 6.354, 6.433], [0.125, 1.775, 7.686], [9.592, 9.224, 10.564], [1.341, 10.381, 6.139], [5.27, 7.155, 8.31], [6.27, 3.005, 6.705], [5.158, 4.375, 8.553], [3.321, 3.724, 10.195], [1.672, 1.335, 11.415], [6.057, 7.505, 13.159], [3.773, 2.955, 5.786], [7.704, 4.504, 8.588], [9.799, 7.024, 12.155], [3.868, 4.738, 12.559], [3.962, 6.274, 6.064], [1.108, 8.76, 8.174], [2.556, 8.138, 10.167], [6.443, 4.4, 7.558], [5.823, 9.786, 6.608], [7.312, 9.922, 6.019], [7.383, 0.218, 10.365], [1.628, 7.661, 5.838], [10.106, 0.512, 13.596], [7.86, 2.752, 13.625], [0.986, 2.712, 8.666], [5.941, 8.342, 9.166], [6.418, 5.698, 6.565], [5.719, 9.681, 8.237], [2.717, 0.082, 11.403], [1.108, 8.736, 12.258], [4.353, 1.982, 8.244], [0.433, 1.247, 6.182], [5.031, 0.62, 6.134], [8.786, 10.09, 6.572], [10.015, 8.651, 12.038], [5.424, 8.375, 10.688], [3.647, 8.354, 12.544], [1.553, 7.498, 9.076], [9.752, 8.802, 6.309], [9.444, 0.815, 5.72], [1.853, 4.984, 5.743], [2.702, 4.123, 11.701], [10.456, 5.897, 11.15], [5.279, 8.659, 12.374], [0.318, 0.936, 12.159], [2.327, 2.591, 12.234], [7.182, 1.779, 10.709], [5.758, 2.485, 10.293], [0.121, 3.906, 9.313], [8.699, 10.322, 8.187], [7.566, 8.243, 9.298], [6.682, 2.412, 14.635], [4.953, 0.891, 15.767], [0.362, 6.707, 9.796], [1.463, 1.76, 9.87], [2.088, 3.343, 7.677], [1.274, 5.024, 11.622], [8.355, 9.645, 9.614], [4.569, 3.114, 9.379], [8.448, 2.537, 10.006], [9.33, 9.587, 13.17], [5.295, 6.881, 6.708], [7.094, 9.413, 18.628], [8.84, 0.718, 24.126], [8.512, 9.468, 22.312], [5.677, 6.019, 19.919], [8.388, 0.732, 18.853], [1.912, 7.817, 20.402], [11.281, 0.723, 24.075], [5.983, 9.474, 22.116], [1.793, 9.597, 18.4], [6.24, 2.512, 16.744], [2.149, 4.218, 22.601], [3.589, 4.217, 24.128], [6.03, 7.722, 24.074], [9.986, 5.968, 23.701], [9.605, 5.923, 18.372], [8.84, 4.218, 24.13], [3.262, 2.468, 22.314], [11.067, 2.488, 19.992], [8.404, 7.645, 18.736], [1.811, 2.165, 18.307], [8.388, 4.239, 18.823], [7.113, 0.708, 20.458], [3.59, 0.717, 24.127], [5.112, 4.051, 16.158], [1.822, 6.143, 18.447], [9.59, 2.431, 18.473], [8.512, 2.469, 22.314], [4.734, 5.967, 23.702], [4.735, 9.466, 23.701], [7.399, 4.219, 22.603], [2.409, 7.94, 16.451], [11.05, 5.928, 19.966], [10.999, 9.478, 20.04], [3.262, 9.468, 22.313], [7.055, 2.513, 18.671], [7.112, 7.683, 20.434], [8.102, 4.307, 13.439], [1.845, 4.165, 20.38], [7.6, 0.782, 16.829], [7.129, 4.26, 20.475], [9.884, 7.73, 20.144], [4.428, 9.545, 18.264], [5.642, 2.508, 20.087], [2.148, 0.718, 22.602], [9.986, 2.468, 23.703], [11.281, 4.223, 24.072], [11.235, 2.475, 22.117], [9.653, 9.537, 18.358], [8.84, 7.718, 24.127], [2.15, 7.718, 22.599], [9.985, 9.468, 23.702], [3.59, 7.716, 24.126], [11.234, 9.477, 22.116], [11.233, 5.977, 22.116], [5.67, 9.434, 20.073], [8.24, 7.972, 16.641], [9.88, 0.706, 20.276], [3.096, 7.732, 18.566], [3.262, 5.966, 22.313], [3.181, 0.68, 18.826], [7.399, 7.718, 22.602], [1.926, 0.711, 20.463], [7.399, 0.717, 22.601], [0.545, 0.264, 14.844], [8.512, 5.967, 22.315], [11.281, 7.723, 24.072], [4.546, 7.74, 20.168], [4.735, 2.467, 23.703], [5.984, 2.474, 22.119], [6.03, 4.222, 24.074], [6.03, 0.72, 24.074], [5.983, 5.977, 22.118], [10.587, 2.844, 16.167], [4.662, 4.258, 19.913], [9.868, 4.204, 20.217], [3.367, 6.003, 15.042], [7.18, 2.111, 12.254], [4.49, 6.372, 18.018], [7.103, 5.963, 18.464], [6.322, 9.509, 16.497], [7.978, 3.796, 16.739], [9.158, 1.796, 13.901], [10.956, 8.894, 16.488], [4.667, 1.579, 13.844], [3.203, 4.196, 17.969], [6.427, 5.447, 11.881], [2.043, 4.252, 15.858], [4.551, 0.702, 20.326], [4.606, 2.109, 18.193], [7.118, 5.806, 15.785]]}, "run_times": ["melt and quench of 2 cells with the learned potential PET-MAD, 64 runs (162 atoms): 1,986 to 5,332 s each on 4 vCPUs (AMD EPYC, Intel Xeon).", "r²SCAN relaxation, 128 runs (162 atoms): 138 to 1,000 s each on 16 vCPUs (AMD EPYC, Intel Xeon).", "HSE06 single point, 4 runs (162 atoms): 457 to 751 s each on 16 vCPUs (AMD EPYC)."]}